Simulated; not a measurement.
{"material": "P6₃/mmc Ta₂GaC(0001) on C2/m Ni₃Sn₄(100)", "family": "joints between two conductors", "design": {"substrate": "Ni3Sn4", "film": "Ta2GaC", "fit": 1}, "method": "One abrupt interface between two stoichiometric slabs in vacuum, at 0 K, with the film strained to the substrate. Indices are on the axes of each space group's standard setting. Each crystal was relaxed beforehand in r²SCAN+rVV10 in VASP. The learned potential PET-MAD ranked its faces and endings, and with D3 chose the arrangement, and but for magnetic metals and some other magnets set the film's thinning and inner displacements and each slab's far face, which DFT holds as they are. r²SCAN+rVV10 in our DFT code (PAW, 480 eV, dipole correction) relaxed up to 6 Å on each side of the interface, and the same atoms of each slab alone, for up to three pairs of endings. The values are those of the pair with the highest work of separation less the cost of its two cuts, which is the potential's less what the bare slabs gain in DFT. That pair's bare substrate is then looked up in a table, made once beforehand, of the slabs that this library's calculations relaxed for the same cut of that face. The lowest in the same cell and on the same k-mesh is taken, unless one on another mesh, or in a smaller cell that tiles this one, is clearly lower. Any with more paired anions is passed over. The table's slab is run as it stands, in this cell and on this k-mesh, and here it's 0.48 J/m² lower than the search's own. So the work of separation, the substrate's bare levels and the contact potential are that slab's. The bare film is the search's own, and may not be its lowest.", "check_against_measurements": {"summary": "The works were compared with published values for 30 pairs. The 6 pairs of solid elements, whose values rest on estimated surface energies, were 0.27 J/m² off (root mean square), but the 24 of a metal on a carbide, nitride or boride, mostly measured as liquid drops and then raised by 28% (the median by which the solid metals' calculated surface energies exceed their liquids' measured surface tensions), were 1.3 J/m² too high on average, and their differences hardly beat predicting none (1.15 against 1.26 J/m²). The work functions of 41 faces, nearly all of elements, were 0.31 eV off, and 0.11 eV too low on average. Works between other compounds, and the distance, are unchecked. About a fifth of the library was added after this comparison: most of its magnets, ordered alloys and semimetals, every crystal of over 24 atoms, and those with Pr, Nd or a noble gas.", "properties": {"work of separation": {"bar": "missed, with an error in a change of 1.18 J/m², against a bar of 0.45 and 1.44 for predicting no change", "least_change_taken_as_resolved": "1.45 J/m²"}, "contact potential": {"bar": "missed, with an error in a change of 0.41 eV, against a bar of 0.30 and 0.82 for predicting no change", "least_change_taken_as_resolved": "0.45 eV"}}}, "warnings": ["Nothing tests how far the two crystals would react in time, or whether this interface could be grown. Other faces, endings or oxygen contents can give very different values."], "caution": "Some of these results are doubtful; see the notes after them.", "substrate": {"formula": "Ni3Sn4", "space_group": "C2/m", "lattice_lengths_A": [12.135, 4.041, 5.201], "face": "(100)", "cells_in_the_ending": 1, "outer_planes_before_relaxing": "Ni, Sn at 0.8 Å, Sn at 2.0 Å, Ni at 2.5 Å", "on_the_relaxed_bare_face": "each element's outermost atom lies at a depth of 0.0 Å for Ni and 0.1 Å for Sn", "bare_work_function_eV": 4.52}, "film": {"formula": "Ta2GaC", "space_group": "P6_3/mmc", "lattice_lengths_A": [3.097, 3.097, 13.534], "face": "(0001)", "cells_in_the_ending": 1, "outer_planes_before_relaxing": "Ta, C at 1.2 Å, Ta at 2.5 Å", "on_the_relaxed_bare_face": "each element's outermost atom lies at a depth of 0.0 Å for Ta, 1.2 Å for C and 4.7 Å for Ga", "note": "The lattice lengths are the unstrained crystal's, and the bare levels the strained film's.", "bare_work_function_eV": 5.17}, "fit": "8 cells of Ta₂GaC(0001) on 3 of Ni₃Sn₄(100), with [1-100] along [001], in 63.0 Å² and 106 atoms; the film is strained by −2.1% and −3.0% in the plane and +2.4% along its normal", "values": {"work_of_separation_J_per_m2": 3.59, "shortest_distance_across_A": 2.41, "contact_potential_eV": 0.64}, "standard_errors": {}, "definitions": {"work_of_separation_J_per_m2": "The energy to part the interface into two relaxed slabs, with the film still strained.", "shortest_distance_across_A": "The shortest distance between an atom of the substrate and one of the film.", "contact_potential_eV": "The film's work function less the substrate's, on the bare faces that join."}, "search": ["the learned potential PET-MAD, with D3's dispersion, relaxed 96 placings of 6 pairs of endings, and has a work of separation of 4.16 J/m² for this one, against its own bare slabs", "Ni₃Sn₄ ends, before relaxing and in one cell of its face, in Ni, Sn at 0.8 Å, Sn at 2.0 Å, Ni at 2.5 Å", "Ta₂GaC ends, before relaxing and in one cell of its face, in Ta, C at 1.2 Å, Ta at 2.5 Å"], "other_endings": ["with Ni₃Sn₄ ending in Sn, Ni at 0.5 Å, Ni at 1.3 Å, Sn at 1.8 Å, the search's own cells rank 0.43 J/m² behind in the same DFT, and that pair was taken no further", "with Ni₃Sn₄ ending in Sn, Ni at 0.8 Å, Sn at 1.7 Å, Sn at 2.9 Å, the search's own cells rank 0.63 J/m² behind in the same DFT, and that pair was taken no further"], "bonding": "shortest distance across 2.41 Å (Ta–Ni, the film's atom first); contacts within 1.17 times their covalent radii and 0.7 Å of both atoms' shortest: Ta–Ni 14.3 per nm² at 2.41–3.04 Å, Ta–Sn 7.9 per nm² at 2.78–3.40 Å", "structure": {"cell_A": [[0.0, 5.201, 0.0], [-12.122, 0.0, 0.0], [0.0, 0.0, 38.4]], "symbols": "Sn Sn Ni Ni Sn Sn Ni Sn Sn Ni Ni Sn Sn Ni Sn Sn Ni Ni Sn Sn Ni Sn Sn Ni Ni Sn Sn Ni Sn Sn Ni Ni Sn Sn Ni Sn Sn Ni Ni Sn Sn Ni Ga Ta C Ta Ga Ta C Ta Ga Ta C Ta Ga Ta C Ta Ga Ta C Ta Ga Ta C Ta Ga Ta C Ta Ga Ta C Ta Ga Ta C Ta Ga Ta C Ta Ga Ta C Ta Ga Ta C Ta Ga Ta C Ta Ga Ta C Ta Ga Ta C Ta Ga Ta C Ta", "substrate_atoms": 42, "positions_from_the_learned_potential_A": [[-6.06, 0.59, 7.12], [-8.09, 3.58, 8.06], [-8.08, 1.03, 8.84], [-6.06, 4.71, 9.57], [-6.06, 2.15, 10.02], [-8.08, 4.99, 11.19], [-6.06, 3.62, 12.07], [-4.04, 2.23, 12.89], [-6.08, 5.15, 14.07], [-6.08, 2.57, 14.58], [-4.04, 1.1, 15.28], [-8.18, 3.6, 15.88], [-6.11, 1.7, 17.0], [-7.78, 5.11, 17.73], [-2.02, 0.59, 7.12], [-4.04, 3.58, 8.06], [-4.04, 1.03, 8.84], [-2.02, 4.71, 9.57], [-2.02, 2.15, 10.02], [-4.04, 4.99, 11.19], [-2.02, 3.62, 12.07], [-12.12, 2.22, 12.9], [-1.99, 5.14, 14.08], [-2.0, 2.57, 14.58], [-12.08, 1.01, 15.34], [-4.04, 3.73, 15.89], [-1.98, 1.7, 17.0], [-4.04, 0.2, 17.73], [-10.1, 0.59, 7.12], [-0.0, 3.58, 8.06], [-0.0, 1.03, 8.84], [-10.1, 4.71, 9.57], [-10.1, 2.15, 10.02], [-0.0, 4.99, 11.19], [-10.1, 3.62, 12.07], [-8.08, 2.22, 12.89], [-10.1, 5.13, 14.02], [-10.1, 2.5, 14.61], [-8.12, 1.0, 15.34], [-12.02, 3.6, 15.9], [-10.09, 1.19, 17.15], [-0.28, 5.14, 17.72], [-0.99, 0.13, 31.28], [-2.5, 1.0, 29.1], [-0.98, 1.86, 27.82], [-0.99, 0.13, 26.52], [-2.5, 0.99, 24.34], [-0.99, 0.12, 22.16], [-0.98, 1.87, 20.9], [-2.48, 0.97, 19.62], [-4.02, 0.13, 31.28], [-5.53, 1.0, 29.1], [-4.01, 1.86, 27.82], [-4.02, 0.13, 26.52], [-5.53, 0.99, 24.34], [-4.01, 0.11, 22.13], [-4.01, 1.84, 20.86], [-5.55, 0.98, 19.63], [-2.5, 2.73, 31.28], [-4.01, 3.6, 29.1], [-2.5, 4.46, 27.82], [-2.5, 2.73, 26.52], [-4.02, 3.59, 24.34], [-2.51, 2.71, 22.16], [-2.5, 4.42, 20.84], [-4.01, 3.56, 19.54], [-7.05, 0.13, 31.28], [-8.56, 1.0, 29.1], [-7.04, 1.86, 27.82], [-7.05, 0.13, 26.52], [-8.56, 0.99, 24.34], [-7.04, 0.12, 22.16], [-7.04, 1.87, 20.9], [-8.58, 1.06, 19.68], [-5.53, 2.73, 31.28], [-7.04, 3.6, 29.1], [-5.53, 4.46, 27.82], [-5.53, 2.73, 26.52], [-7.05, 3.59, 24.34], [-5.52, 2.72, 22.16], [-5.52, 4.43, 20.84], [-7.05, 3.6, 19.58], [-10.08, 0.13, 31.28], [-11.59, 1.0, 29.1], [-10.08, 1.86, 27.82], [-10.08, 0.13, 26.52], [-11.59, 0.99, 24.34], [-10.08, 0.14, 22.17], [-10.07, 1.93, 20.92], [-11.57, 1.05, 19.68], [-8.56, 2.73, 31.28], [-10.08, 3.6, 29.1], [-8.56, 4.46, 27.82], [-8.56, 2.73, 26.52], [-10.08, 3.59, 24.34], [-8.56, 2.76, 22.18], [-8.57, 4.48, 20.86], [-10.07, 3.64, 19.5], [-11.59, 2.73, 31.28], [-0.98, 3.6, 29.1], [-11.59, 4.46, 27.82], [-11.59, 2.73, 26.52], [-0.99, 3.59, 24.34], [-11.59, 2.76, 22.17], [-11.58, 4.48, 20.86], [-0.97, 3.6, 19.58]], "relaxed_positions_A": [[-6.06, 0.59, 7.12], [-8.09, 3.58, 8.06], [-8.08, 1.03, 8.84], [-6.06, 4.71, 9.57], [-6.06, 2.15, 10.02], [-8.08, 4.99, 11.19], [-6.06, 3.62, 12.07], [-4.04, 2.22, 12.89], [-6.1, 5.17, 14.09], [-6.06, 2.59, 14.56], [-4.04, 1.15, 15.29], [-8.18, 3.61, 15.92], [-6.07, 1.77, 17.01], [-7.68, 5.13, 17.74], [-2.02, 0.59, 7.12], [-4.04, 3.58, 8.06], [-4.04, 1.03, 8.84], [-2.02, 4.71, 9.57], [-2.02, 2.15, 10.02], [-4.04, 4.99, 11.19], [-2.02, 3.62, 12.07], [-12.12, 2.21, 12.92], [-1.98, 5.17, 14.09], [-2.02, 2.6, 14.56], [-12.08, 1.03, 15.36], [-4.04, 3.78, 15.9], [-2.01, 1.77, 17.01], [-4.03, 0.23, 17.77], [-10.1, 0.59, 7.12], [-0.0, 3.58, 8.06], [-0.0, 1.03, 8.84], [-10.1, 4.71, 9.57], [-10.1, 2.15, 10.02], [-0.0, 4.99, 11.19], [-10.1, 3.62, 12.07], [-8.08, 2.21, 12.92], [-10.1, 5.15, 14.04], [-10.1, 2.54, 14.61], [-8.12, 1.03, 15.37], [-12.02, 3.62, 15.92], [-10.09, 1.22, 17.15], [-0.38, 5.15, 17.74], [-0.99, 0.11, 31.3], [-2.5, 0.98, 29.11], [-0.98, 1.84, 27.84], [-0.99, 0.1, 26.54], [-2.5, 0.97, 24.36], [-0.99, 0.09, 22.14], [-0.98, 1.85, 20.9], [-2.48, 0.98, 19.63], [-4.02, 0.11, 31.3], [-5.53, 0.98, 29.11], [-4.01, 1.84, 27.84], [-4.02, 0.1, 26.54], [-5.53, 0.97, 24.36], [-4.02, 0.09, 22.11], [-4.02, 1.84, 20.85], [-5.56, 0.99, 19.63], [-2.5, 2.71, 31.3], [-4.01, 3.58, 29.11], [-2.5, 4.44, 27.84], [-2.5, 2.7, 26.54], [-4.02, 3.57, 24.36], [-2.51, 2.7, 22.15], [-2.5, 4.41, 20.82], [-4.02, 3.57, 19.53], [-7.05, 0.11, 31.3], [-8.56, 0.98, 29.11], [-7.05, 1.84, 27.84], [-7.05, 0.1, 26.54], [-8.56, 0.97, 24.36], [-7.04, 0.09, 22.15], [-7.06, 1.85, 20.9], [-8.6, 1.03, 19.67], [-5.53, 2.71, 31.3], [-7.05, 3.58, 29.11], [-5.53, 4.44, 27.84], [-5.53, 2.7, 26.54], [-7.05, 3.57, 24.36], [-5.52, 2.7, 22.15], [-5.53, 4.41, 20.83], [-7.07, 3.57, 19.6], [-10.08, 0.11, 31.3], [-11.59, 0.98, 29.11], [-10.08, 1.84, 27.84], [-10.08, 0.1, 26.54], [-11.59, 0.97, 24.36], [-10.08, 0.1, 22.18], [-10.08, 1.9, 20.92], [-11.56, 1.03, 19.67], [-8.56, 2.71, 31.3], [-10.08, 3.58, 29.11], [-8.56, 4.44, 27.84], [-8.56, 2.7, 26.54], [-10.08, 3.57, 24.36], [-8.56, 2.72, 22.18], [-8.58, 4.45, 20.87], [-10.08, 3.62, 19.56], [-11.59, 2.71, 31.3], [-0.98, 3.58, 29.11], [-11.59, 4.44, 27.84], [-11.59, 2.7, 26.54], [-0.99, 3.57, 24.36], [-11.6, 2.72, 22.18], [-11.58, 4.45, 20.87], [-0.96, 3.57, 19.6]], "largest_force_eV_per_A": 0.042}, "notes_on_the_results": {"warnings": ["Alone, the slab of Ni₃Sn₄ has rearranged, moving an atom of Ni by 2.5 Å. Its bare levels are that slab's, and the work is measured against it.", "The method joins the film to the table's slab again only where under 0.5 J/m² of work is left, so this joined cell is the search's own, and may not be the lowest. A lower one would have a higher work, and could have another line-up and dipole.", "The comparison with measurements had each search's own bare slabs and joined cell, so it doesn't test a work that is found this way."]}, "run_times": ["structure search with the learned potential PET-MAD and D3 (106 atoms): 273 s on 16 vCPUs (AMD EPYC).", "r²SCAN+rVV10 relaxation of a slab in our DFT code, 7 runs (42 to 106 atoms): 60 to 373 s each on 16 vCPUs (AMD EPYC, Intel Xeon).", "r²SCAN+rVV10 single point of a slab in our DFT code, 7 runs (42 to 106 atoms): 54 to 588 s each on 16 vCPUs (AMD EPYC, Intel Xeon).", "r²SCAN+rVV10 single point of the table's slab in our DFT code (42 atoms): 65 s on 16 vCPUs (AMD EPYC)."]}